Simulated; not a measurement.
{"series": "Wet etching by H₃PO₄, with 3 further water molecules: Si–OSiH₃, with OSiH₃ or H on the centre", "what_changes": "the number of H groups on the centre", "about": "These values are gathered from the members' own records, and the series may have further members that aren't given here. A pair of members is compared in the methods that have both. The methods disagree on it if two put it in opposite orders, each by more than any stated margin, and it's otherwise too close to tell if one is within that margin. Signs are counted likewise. A percentage is null where the mean size is within the margin. Agreement between methods doesn't show that they're right.", "quantities": [{"quantity": "the free-energy barrier at 25 °C, in kJ/mol, as the largest rise from the separate reactants, their complex or an intermediate", "methods_and_checks": ["Each cluster is a free molecule, whose name gives the bond that breaks after a dash, or as atoms 1 and 2 of its SMILES, and one step's rate isn't a film's etch rate. The functionals' values are def2-TZVPD single points by PySCF 2.15.1, in SMD water unless another continuum is named, on B3LYP-D4's structures, which a learned potential proposed, and with B3LYP-D4's vibrations. Any CCSD(T) is Psi4 1.11's DLPNO, with MP2's correction to the basis limit and ωB97M-V's solvation. The separate reactants are the cluster alone, and the etchant with its waters, each at 1 mol/L but for water, which is pure. Every method's barrier is along the path whose top is the lowest found by ωB97M-V, though it may start from a minimum beside that path, and every method's highest free energy is on that same path, which needn't be the lowest by the other methods. These calculations missed their check against measurements. ωB97M-V's barriers are 13 kJ/mol (17%) off on average for molecules in water, and order 49 of 53 clearly different pairs rightly, but its differences are about as far off as the measured ones are large. Against films' etch rates it's 27 kJ/mol (30%) off for Si, Ge and their compounds, and 44 (54%) too low for metals' oxides. It orders only 24 of 35 clear pairs of films rightly, and wrongly makes nitride faster than silica in dilute HF, and Ge slower than Si in H₂O₂."], "members": [{"member": "Si(OSiH₃)₃–OSiH₃", "note": "Associative.", "ωB97M-V": 76.4, "PBE0-D3(BJ)": 77.6, "r²SCAN-D4": 76.7, "LC-ωPBE-D3(BJ)": 75.1, "ωB97M-V in C-PCM": 76.2}, {"member": "SiH₂(OSiH₃)–OSiH₃", "note": "Associative.", "ωB97M-V": 69.1, "PBE0-D3(BJ)": 64.1, "r²SCAN-D4": 63.2, "LC-ωPBE-D3(BJ)": 67.0, "ωB97M-V in C-PCM": 77.7}, {"member": "SiH₃–OSiH₃", "note": "Direct. Its record lists a doubt.", "ωB97M-V": 62.3, "PBE0-D3(BJ)": 55.7, "r²SCAN-D4": 52.3, "LC-ωPBE-D3(BJ)": 59.1, "ωB97M-V in C-PCM": 68.7}], "agreement": {"margin": 4.0, "all methods": {"on_each_member's_sign": {"agree": 3, "disagree": 0}, "on_each_pair's_order": {"agree": 2, "disagree": 0, "too_close_to_tell": 1}}, "PBE0-D3(BJ) against ωB97M-V": {"on_each_member's_sign": {"agree": 3, "disagree": 0}, "on_each_pair's_order": {"agree": 3, "disagree": 0}, "mean_difference": -3.47, "mean_absolute_difference_as_percent_of_the_mean_size": 6.2, "mean_absolute_difference_in_changes_between_members_as_percent_of_their_mean_size": 55.3}, "r²SCAN-D4 against ωB97M-V": {"on_each_member's_sign": {"agree": 3, "disagree": 0}, "on_each_pair's_order": {"agree": 3, "disagree": 0}, "mean_difference": -5.2, "mean_absolute_difference_as_percent_of_the_mean_size": 7.8, "mean_absolute_difference_in_changes_between_members_as_percent_of_their_mean_size": 73.0}, "LC-ωPBE-D3(BJ) against ωB97M-V": {"on_each_member's_sign": {"agree": 3, "disagree": 0}, "on_each_pair's_order": {"agree": 3, "disagree": 0}, "mean_difference": -2.2, "mean_absolute_difference_as_percent_of_the_mean_size": 3.2, "mean_absolute_difference_in_changes_between_members_as_percent_of_their_mean_size": 13.5}, "ωB97M-V in C-PCM against ωB97M-V": {"on_each_member's_sign": {"agree": 3, "disagree": 0}, "on_each_pair's_order": {"agree": 2, "disagree": 0, "too_close_to_tell": 1}, "mean_difference": 4.93, "mean_absolute_difference_as_percent_of_the_mean_size": 7.3, "mean_absolute_difference_in_changes_between_members_as_percent_of_their_mean_size": 62.4}}}, {"quantity": "the path's highest free energy above the separate reactants at 25 °C, in kJ/mol", "methods_and_checks": ["Each cluster is a free molecule, whose name gives the bond that breaks after a dash, or as atoms 1 and 2 of its SMILES, and one step's rate isn't a film's etch rate. The functionals' values are def2-TZVPD single points by PySCF 2.15.1, in SMD water unless another continuum is named, on B3LYP-D4's structures, which a learned potential proposed, and with B3LYP-D4's vibrations. Any CCSD(T) is Psi4 1.11's DLPNO, with MP2's correction to the basis limit and ωB97M-V's solvation. The separate reactants are the cluster alone, and the etchant with its waters, each at 1 mol/L but for water, which is pure. Every method's barrier is along the path whose top is the lowest found by ωB97M-V, though it may start from a minimum beside that path, and every method's highest free energy is on that same path, which needn't be the lowest by the other methods. These calculations missed their check against measurements. ωB97M-V's barriers are 13 kJ/mol (17%) off on average for molecules in water, and order 49 of 53 clearly different pairs rightly, but its differences are about as far off as the measured ones are large. Against films' etch rates it's 27 kJ/mol (30%) off for Si, Ge and their compounds, and 44 (54%) too low for metals' oxides. It orders only 24 of 35 clear pairs of films rightly, and wrongly makes nitride faster than silica in dilute HF, and Ge slower than Si in H₂O₂."], "members": [{"member": "Si(OSiH₃)₃–OSiH₃", "ωB97M-V": 76.4, "PBE0-D3(BJ)": 77.6, "r²SCAN-D4": 76.7, "LC-ωPBE-D3(BJ)": 75.1, "ωB97M-V in C-PCM": 76.2}, {"member": "SiH₂(OSiH₃)–OSiH₃", "ωB97M-V": 69.1, "PBE0-D3(BJ)": 64.1, "r²SCAN-D4": 63.2, "LC-ωPBE-D3(BJ)": 67.0, "ωB97M-V in C-PCM": 77.7}, {"member": "SiH₃–OSiH₃", "ωB97M-V": 62.3, "PBE0-D3(BJ)": 55.7, "r²SCAN-D4": 52.3, "LC-ωPBE-D3(BJ)": 59.1, "ωB97M-V in C-PCM": 68.7}], "agreement": {"margin": 4.0, "all methods": {"on_each_member's_sign": {"agree": 3, "disagree": 0}, "on_each_pair's_order": {"agree": 2, "disagree": 0, "too_close_to_tell": 1}}, "PBE0-D3(BJ) against ωB97M-V": {"on_each_member's_sign": {"agree": 3, "disagree": 0}, "on_each_pair's_order": {"agree": 3, "disagree": 0}, "mean_difference": -3.47, "mean_absolute_difference_as_percent_of_the_mean_size": 6.2, "mean_absolute_difference_in_changes_between_members_as_percent_of_their_mean_size": 55.3}, "r²SCAN-D4 against ωB97M-V": {"on_each_member's_sign": {"agree": 3, "disagree": 0}, "on_each_pair's_order": {"agree": 3, "disagree": 0}, "mean_difference": -5.2, "mean_absolute_difference_as_percent_of_the_mean_size": 7.8, "mean_absolute_difference_in_changes_between_members_as_percent_of_their_mean_size": 73.0}, "LC-ωPBE-D3(BJ) against ωB97M-V": {"on_each_member's_sign": {"agree": 3, "disagree": 0}, "on_each_pair's_order": {"agree": 3, "disagree": 0}, "mean_difference": -2.2, "mean_absolute_difference_as_percent_of_the_mean_size": 3.2, "mean_absolute_difference_in_changes_between_members_as_percent_of_their_mean_size": 13.5}, "ωB97M-V in C-PCM against ωB97M-V": {"on_each_member's_sign": {"agree": 3, "disagree": 0}, "on_each_pair's_order": {"agree": 2, "disagree": 0, "too_close_to_tell": 1}, "mean_difference": 4.93, "mean_absolute_difference_as_percent_of_the_mean_size": 7.3, "mean_absolute_difference_in_changes_between_members_as_percent_of_their_mean_size": 62.4}}}, {"quantity": "the free energy of the whole reaction with the neutral reagent, between separate molecules with no explicit water at 25 °C, in kJ/mol", "methods_and_checks": ["Each cluster is a free molecule, whose name gives the bond that breaks after a dash, or as atoms 1 and 2 of its SMILES, and one step's rate isn't a film's etch rate. The functionals' values are def2-TZVPD single points by PySCF 2.15.1, in SMD water unless another continuum is named, on B3LYP-D4's structures, which a learned potential proposed, and with B3LYP-D4's vibrations. Any CCSD(T) is Psi4 1.11's DLPNO, with MP2's correction to the basis limit and ωB97M-V's solvation. The separate reactants are the cluster alone, and the etchant with its waters, each at 1 mol/L but for water, which is pure.", "Against eight measured equilibria, ωB97M-V's net reactions are 28 kJ/mol (109%) too favourable for the four in which HF replaces a borate's OH, and 6 (47%) off on average for the rest."], "members": [{"member": "Si(OSiH₃)₃–OSiH₃", "ωB97M-V": 14.3, "PBE0-D3(BJ)": 15.1, "r²SCAN-D4": 16.3, "LC-ωPBE-D3(BJ)": 13.0, "CCSD(T)": 16.2, "ωB97M-V in C-PCM": 19.3}, {"member": "SiH(OSiH₃)₂–OSiH₃", "ωB97M-V": 12.5, "PBE0-D3(BJ)": 13.8, "r²SCAN-D4": 14.5, "LC-ωPBE-D3(BJ)": 11.6, "CCSD(T)": 14.3, "ωB97M-V in C-PCM": 16.7}, {"member": "SiH₂(OSiH₃)–OSiH₃", "ωB97M-V": 10.6, "PBE0-D3(BJ)": 11.1, "r²SCAN-D4": 12.2, "LC-ωPBE-D3(BJ)": 9.8, "CCSD(T)": 11.4, "ωB97M-V in C-PCM": 13.8}, {"member": "SiH₃–OSiH₃", "ωB97M-V": 8.7, "PBE0-D3(BJ)": 8.9, "r²SCAN-D4": 10.3, "LC-ωPBE-D3(BJ)": 8.0, "CCSD(T)": 8.5, "ωB97M-V in C-PCM": 10.6}], "agreement": {"margin": 4.0, "all methods": {"on_each_member's_sign": {"agree": 4, "disagree": 0}, "on_each_pair's_order": {"agree": 1, "disagree": 0, "too_close_to_tell": 5}}, "PBE0-D3(BJ) against ωB97M-V": {"on_each_member's_sign": {"agree": 4, "disagree": 0}, "on_each_pair's_order": {"agree": 1, "disagree": 0, "too_close_to_tell": 5}, "mean_difference": 0.7, "mean_absolute_difference_as_percent_of_the_mean_size": 6.1, "mean_absolute_difference_in_changes_between_members_as_percent_of_their_mean_size": null}, "r²SCAN-D4 against ωB97M-V": {"on_each_member's_sign": {"agree": 4, "disagree": 0}, "on_each_pair's_order": {"agree": 1, "disagree": 0, "too_close_to_tell": 5}, "mean_difference": 1.8, "mean_absolute_difference_as_percent_of_the_mean_size": 15.6, "mean_absolute_difference_in_changes_between_members_as_percent_of_their_mean_size": null}, "LC-ωPBE-D3(BJ) against ωB97M-V": {"on_each_member's_sign": {"agree": 4, "disagree": 0}, "on_each_pair's_order": {"agree": 1, "disagree": 0, "too_close_to_tell": 5}, "mean_difference": -0.925, "mean_absolute_difference_as_percent_of_the_mean_size": 8.0, "mean_absolute_difference_in_changes_between_members_as_percent_of_their_mean_size": null}, "CCSD(T) against ωB97M-V": {"on_each_member's_sign": {"agree": 4, "disagree": 0}, "on_each_pair's_order": {"agree": 1, "disagree": 0, "too_close_to_tell": 5}, "mean_difference": 1.08, "mean_absolute_difference_as_percent_of_the_mean_size": 10.2, "mean_absolute_difference_in_changes_between_members_as_percent_of_their_mean_size": null}, "ωB97M-V in C-PCM against ωB97M-V": {"on_each_member's_sign": {"agree": 4, "disagree": 0}, "on_each_pair's_order": {"agree": 1, "disagree": 0, "too_close_to_tell": 5}, "mean_difference": 3.58, "mean_absolute_difference_as_percent_of_the_mean_size": 31.0, "mean_absolute_difference_in_changes_between_members_as_percent_of_their_mean_size": null}}}]}